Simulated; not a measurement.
{"formula": "MgTe", "space_group": "P6_3mc", "property": "relaxed structure and ground state", "method": {"name": "vdW-DF-cx", "program": "VASP 6.6.1", "in_general": "The crystal is relaxed with density functional theory in VASP, a plane-wave PAW code, using vdW-DF-cx, a nonlocal van der Waals functional, with spin. DFT starts from a learned potential's guess (PET-MAD or PET-OMat) where that lies near the starting structure, and from the starting structure too where the guess goes far. A few collinear magnetic orders are tried wherever a moment survives, and the relaxation keeps the starting symmetry unless such an order lowers it. All this is at 0 K, for perfectly ordered crystals, without zero-point energy, spin–orbit coupling or a Hubbard U. VASP gives the energies, forces and stresses, and our own optimiser moves the atoms and the cell, with the stress corrected for the finite cutoff.", "caveats": ["Spin–orbit coupling, which is left out, may narrow this gap. In our tests on 257 tellurides, pooled over methods from PBE and r²SCAN to hybrids and G₀W₀, it took 0.2 eV off the gap in the median, and up to 0.6."]}, "values": {"volume_Å3_per_atom": 33.89, "density_g_per_cm3": 3.72, "formation_energy_eV_per_atom": -0.844, "band_gap_eV": 2.44, "least_direct_gap_eV": 2.44, "magnetic_order": "none"}, "structure": {"cell": {"a": 4.588, "c": 7.437}, "sites": [["Mg", "2b", "1/3", "2/3", 0], ["Te", "2b", "1/3", "2/3", 0.3772]], "relaxed_in": "vdW-DF-cx", "starting_structure": "a measured one from the Crystallography Open Database", "before_relaxation": {"space_group": "P6_3mc", "cell": {"a": 4.54, "c": 7.395}, "sites": [["Mg", "2b", "1/3", "2/3", 0], ["Te", "2b", "1/3", "2/3", 0.37]]}}, "measured": ["Measured at an unlisted temperature: a = 4.540 Å and c = 7.395 Å (Klemm and Wahl, Zeitschrift für anorganische und allgemeine Chemie 266, 289, 1951; COD 1538744). The relaxed volume is 2.7% larger. In the measured cell, the relaxed fractional coordinates put every atom within 0.03 Å of its measured place."], "notes_on_the_results": {"notes": ["Relaxed MgTe: space group P6_3mc, 4 atoms in the primitive cell, 33.89 Å³ per atom, 3.72 g/cm³", "Neighbours: Mg has 4 Te at 2.80 Å [MgTe₄ tetrahedron]. Te has 4 Mg at 2.80 Å.", "Formation energy: −0.844 eV per atom, from hcp Mg (space group P6_3/mmc) and trigonal Te (space group P3_121).", "Magnetism: no moments survive from a start with parallel spins.", "Band gap (vdW-DF-cx): 2.44 eV, direct, at Γ. Spin–orbit coupling, which is left out, may narrow this gap. In our tests on 257 tellurides, pooled over methods from PBE and r²SCAN to hybrids and G₀W₀, it took 0.2 eV off the gap in the median, and up to 0.6."]}, "run_times": {"this_calculation": ["VASP, vdW-DF-cx single point, 2 runs (4 atoms): 26 s (48 k-points, spin-polarised, light settings) and 30 s (196 k-points) on 16 vCPUs (AMD EPYC).", "The learned potential PET-OMat, finite-difference Hessian to precondition DFT's relaxation (4 atoms): 8 s on 4 vCPUs (Intel Xeon).", "VASP, vdW-DF-cx relaxation (4 atoms, 48 k-points, 3 steps): 33 s on 16 vCPUs (Intel Xeon).", "VASP, vdW-DF-cx single point with band energies (4 atoms, 75 k-points, bands at 63 k-points): 48 s on 16 vCPUs (AMD EPYC).", "Together these used 37 vCPU-minutes."]}}